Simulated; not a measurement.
{"formula": "CsTlSnSe2", "space_group": "C2/m", "property": "Mössbauer parameters", "of": {"nucleus": "119Sn"}, "method": {"name": "r²SCAN+rVV10", "program": "dft", "known_error": "In our tests its isomer shifts missed 27 measured ones by 0.12 mm/s on average, and its splittings were typically a quarter off, and too large for tin(II)."}, "notes": ["The parameters are for atoms at rest. Velocities are for the γ ray of 23.87 keV. The splitting has the sign of eQVzz, for the excited level's tabulated quadrupole moment Q of −132 mb (Stone, IAEA, INDC(NDS)-0833, 2021).", "The isomer shift is against CaSnO₃ or SnO₂, from the density at the nucleus by a straight line that is fitted to the measured shifts of 27 sites. How well it ranks similar crystals hasn't been tested.", "Spin–orbit coupling is left out, which can move the gradients at and beside Tl and Sn. In our tests it moved some heavy elements' by next to nothing, and Bi's in Bi₂Se₃ by over half.", "The remaining notes are on the crystal's structure and ground state.", "Without spin–orbit coupling, a narrow gap in r²SCAN+rVV10 of a compound of Sb, Te, Hg or Tl can be too wide as well as too narrow."], "caution": "The crystal's structure or ground state is in some doubt; see the notes after the results.", "structure": {"cell": {"a": 17.015, "b": 4.255, "c": 12.295, "beta": 126}, "sites": [["Cs", "4i", 0.2342, 0, 0.1983], ["Tl", "4i", 0.0999, 0, 0.4633], ["Sn", "4i", 0.4642, 0, 0.1175], ["Se", "4i", 0.1046, 0, 0.818], ["Se", "4i", 0.3573, 0, 0.6638]], "relaxed_in": "r²SCAN+rVV10", "starting_structure": "a calculated one from the Alexandria database"}, "values": {"sites": {"Sn": {"isomer_shift_mm_per_s": 2.89, "quadrupole_splitting_mm_per_s": 1.53, "Vzz_1e21_V_per_m2": -18.4, "asymmetry": 0.13, "Vzz_axis": "at 31° to its shortest bond (to Se)"}}}, "ground_state": {"method": "r²SCAN+rVV10", "program": "dft", "energy_above_hull_meV_per_atom": 51, "magnetic_order": "none"}, "notes_on_the_results": {"notes": ["By Löwdin's projections, Sn's valence shell holds 1.66 s and 1.97 p electrons, of which the p orbital along the axis of Vzz holds 0.79 electrons, and the two across it 0.59 each on average. These counts move charge from anions to cations, so they compare only between sites with like neighbours, and to about 0.03 electron. In our tests an imbalance of under 0.2 electron followed the gradient poorly. In a few test crystals an s electron was worth about +3.6 mm/s of shift, and a p electron −0.4.", "The remaining notes are on the crystal's structure and ground state.", "The crystal's strongest bonds, judged by their lengths, formed layers before its relaxation, and now form a three-dimensional network."]}, "run_times": {"this_property": ["r²SCAN+rVV10 single point with electric field gradients (10 atoms, 120 k-points): 24 s on 16 vCPUs (Intel Xeon).", "r²SCAN+rVV10 single point (10 atoms, 120 k-points): 22 s on 16 vCPUs (Intel Xeon).", "Together these used 12 vCPU-minutes."]}}